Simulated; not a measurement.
{"formula": "La3MoN5", "space_group": "I4/mcm", "property": "orbital make-up of the electronic states", "method": {"name": "r²SCAN, with Löwdin's projections of the states", "program": "our DFT code", "known_error": "In our tests on 61 crystals, our DFT code and VASP agreed within 0.05 eV on a centre and 1 point on a share nine times in ten, but another choice of orbitals often changes a share by 10 to 60% of itself, and typically moves a centre by 0.1 eV, or by 0.3 for an early metal's d and 0.7 for a metal's p."}, "notes": ["Our DFT code projects the states on free atoms' orbitals, made orthogonal by Löwdin's method, and our own script averages over energy, so counts and shares are approximate.", "A shell's centre is the mean energy of the middle 80% of its filled states, over all its element's atoms, and its marks are the means around their 10% and 90% points. Its count includes its share of the bonds, so a formally empty shell has one too.", "What a shell has below the lowest energy that is counted, as in the 2s bands of N, O and F, is left out, so its count can be short.", "Energies are from the valence-band top, and states are counted down to −12 eV. A shell may have gaps between its marks, so its centre is a mean and needn't be a level. Weight in a distant band can pull a mark far out, and the centre too.", "The shares of the highest filled and the lowest empty state are means over any states that are degenerate with them. Those within 0.3 eV can differ, since a flatter band nearby can outweigh that state.", "The rest of the states lies in shells that aren't named, such as most elements' outer s, or in no orbital, as between the atoms. Most metals' empty p shells aren't projected on, so their neighbours' counts and shares take in part of that weight.", "The d shell of La is wide enough to take in part of the neighbours' states, so its weight in the filled states can be too high.", "The f shell of La is empty in the free atom, so its count is mixed in from other states, and its weight in the filled states depends much on the projection.", "r²SCAN puts the empty f levels of La too low, so their share of the lowest empty states can be too high."], "structure": {"cell": {"a": 6.937, "c": 11.738}, "sites": [["La", "4a", 0, 0, 0.25], ["La", "8h", 0.1783, 0.6783, 0], ["Mo", "4b", 0, 0.5, 0.25], ["N", "4c", 0, 0, 0], ["N", "16l", 0.149, 0.649, 0.3462]], "relaxed_in": "r²SCAN", "starting_structure": "a calculated one from the Open Quantum Materials Database"}, "values": {"filled_shells": {"La 5d": {"electrons_per_atom": 1.4, "centre_eV": -2.81, "lower_mark_eV": -5.6, "upper_mark_eV": -1.0}, "La 4f": {"electrons_per_atom": 0.2, "centre_eV": -1.72, "lower_mark_eV": -4.0, "upper_mark_eV": -0.4}, "Mo 4d": {"electrons_per_atom": 3.8, "centre_eV": -4.53, "lower_mark_eV": -5.2, "upper_mark_eV": -3.4}, "N 2p": {"electrons_per_atom": 3.9, "centre_eV": -2.7, "lower_mark_eV": -4.7, "upper_mark_eV": -0.9}}, "shares_within_0.3_eV_of_the_valence_band_top_percent": {"N 2p": 76, "La 5d": 9, "La 4f": 8, "Mo 4d": 1, "the rest": 6}, "shares_within_0.3_eV_of_the_conduction_band_bottom_percent": {"La 5d": 54, "Mo 4d": 20, "N 2p": 13, "La 4f": 8, "the rest": 4}, "shares_of_the_highest_filled_state_percent": {"N 2p": 80, "La 4f": 9, "La 5d": 5, "the rest": 6}, "shares_of_the_lowest_empty_state_percent": {"La 5d": 59, "Mo 4d": 26, "N 2p": 8, "La 4f": 3, "the rest": 4}}, "ground_state": {"method": "r²SCAN", "program": "our DFT code", "energy_above_hull_meV_per_atom": 12, "magnetic_order": "none"}, "notes_on_the_results": {"notes": ["The remaining notes are on the crystal's structure and ground state.", "At its size, the gap in r²SCAN is typically 20 to 40% too narrow, by our tests, and can be under half the real one."]}, "run_times": {"this_property": ["Our DFT code, r²SCAN single point with density of states (18 atoms, 5×5×5 k-mesh, 10×10×10 k-mesh for the density of states): 20 s on 16 vCPUs (AMD EPYC)."]}}